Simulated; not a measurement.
{"formula": "Ag2CdGeTe2Se2", "space_group": "C2", "property": "point defect", "of": {"defect": "Al on Ge's site"}, "method": {"name": "HSE06 supercell at one k-point, with the atoms held where r²SCAN+rVV10 left them after a search in PBEsol, and corrected for its size", "program": "VASP 6.6.1, with our DFT code for the band gap and the permittivities, and pydefect 0.10.1 for the correction"}, "notes": ["Charges from +1 to −1 were calculated, in a supercell of 48 atoms whose images lie 11.5 Å apart. There, at one mean-value k-point, away from Γ, VASP relaxed eight defect structures with PBEsol, and then, with r²SCAN+rVV10, the best at each charge that the defect held. A relaxation stops, often at its first step in the second functional, once it is predicted to gain under 4 meV more in the first or 8 meV in the second, and that gain is counted. One that runs out of steps may have up to 50 meV left. The size correction (after Kumagai and Oba) uses a static permittivity of 11.1 to 12.1 by axis, from our DFT code's perturbation theory with r²SCAN. That functional gives this crystal a direct gap of only 0.35 eV, so the permittivity is a rough one, from a coarse k-mesh that avoids the points of high symmetry.", "Only the nearest neighbours are listed, so longer bonds may be left out.", "The remaining notes are on the crystal's structure and ground state.", "The ground state's two gaps alone don't show whether spin–orbit coupling has inverted the bands.", "r²SCAN+rVV10 puts Cu's and Ag's filled d levels too high, so such a compound's gap is typically 0.6 to 1.1 eV too narrow, and can close.", "With spin–orbit coupling a gap in r²SCAN+rVV10 is usually too narrow, unless the bands are inverted, so it needn't be nearer the real one than the gap without."], "caution": "Some of these results are doubtful; see the notes after them.", "structure": {"cell": {"a": 13.625, "b": 6.096, "c": 6.067, "beta": 115.02}, "sites": [["Ag", "4c", 0.2481, 0, 0.2837], ["Cd", "2a", 0, 0.5347, 0], ["Ge", "2b", 0, 0.0522, 0.5], ["Te", "4c", 0.1307, 0.7986, 0.8459], ["Se", "4c", 0.114, 0.2608, 0.3693]], "relaxed_in": "r²SCAN+rVV10", "starting_structure": "a calculated one from the Open Quantum Materials Database"}, "values": {"host_band_gap_eV": 0.8, "stable_charges": [0, -1], "transition_levels": [{"charges": "0/-1", "above_valence_band_eV": null, "below_conduction_band_eV": null}]}, "ground_state": {"method": "r²SCAN+rVV10", "program": "our DFT code", "energy_above_hull_meV_per_atom": 34, "magnetic_order": "none"}, "notes_on_the_results": {"notes": ["VASP then ran HSE06 on two of the defect's structures and on the perfect cell, with the atoms held. Those are the states that were stable in r²SCAN or might become so, and the hybrid hasn't tested any other charge. The valence-band top is the perfect cell's highest level, moved by r²SCAN's step from its k-point to the true top, and the gap of 0.8 eV is HSE06's by our DFT code. These values leave out spin–orbit coupling, which narrows the ground state's gap by 0.11 eV.", "A carrier is widely spread in the hybrid. In so small a cell its exchange with itself and the size correction then make its level too deep, so that isn't settled. In our tests such acceptors came out 0.15 to 0.35 eV deeper than measured.", "As the Fermi level rises through the gap, the defect's charge goes from 0 to −1. (0/−1) isn't settled, and came out 0.13 eV above the valence-band top and 0.67 eV below the conduction-band bottom. No positive state was found to be stable in the gap.", "Counting from the valence-band top, the study from r²SCAN+rVV10's energies, in the same gap, has (0/−1) shallow, about 0.054 eV from the valence-band top by a hydrogen-like model.", "At a charge of −1, it has 2 Se at 2.37 Å and 2 Te at 2.62 Å, where Ge had 2 Se at 2.39 Å and 2 Te at 2.61 Å. At a charge of 0, with one unpaired electron, it has 2 Se at 2.37 Å and 2 Te at 2.62 Å, where Ge had 2 Se at 2.39 Å and 2 Te at 2.61 Å.", "At a charge of 0 a carrier has a wide orbital, which in so small a cell gains up to 0.10 eV too much by exchange with itself, so it may be bound that much less."], "on_the_method": {"known_error": "Only two deep acceptors' levels were checked, which were 0.06 and 0.13 eV deeper than measured."}}, "run_times": {"this_property": ["Our DFT code, r²SCAN single point, 2 runs (8 atoms): 8 s (48 k-points) and 28 s (180 k-points) on 4 vCPUs (Intel Xeon 6975P-C).", "Our DFT code, r²SCAN single point with band energies, 2 runs (8 atoms, 96 k-points): 15 s (bands at 5 k-points) and 68 s (bands at 185 k-points) on 4 vCPUs (Intel Xeon 6975P-C).", "Our DFT code, HSE06 single point with band energies (8 atoms, 75 k-points, bands at 2 k-points): 2.5 min on 16 vCPUs (AMD EPYC).", "Our DFT code, HSE06 single point (8 atoms, 75 k-points): 2.0 min on 16 vCPUs (AMD EPYC).", "Our DFT code, r²SCAN single point with band energies (8 atoms, 75 k-points, bands at 4 k-points): 16 s on 4 vCPUs (AMD EPYC).", "Our DFT code, r²SCAN DFPT permittivity and Born charges with their ground state (8 atoms, 32 k-points): 2.2 min on 16 vCPUs (AMD EPYC).", "Our DFT code, r²SCAN DFPT Γ-point phonons with their ground state (8 atoms, 32 k-points): 26 s on 16 vCPUs (AMD EPYC).", "pydefect, finite-size charge corrections, 8 runs: 2 to 3 s each on 4 vCPUs, summing to 17 s.", "Its runs, timed or not, include those on the perfect crystal, and the semilocal search for the defect's structures."]}}